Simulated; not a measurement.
{"material": "FeB₄ on Si(001)", "family": "metallic compounds on silicon and germanium", "design": {"semiconductor": "Si", "face": "(001)", "contact": "FeB4"}, "name": "FeB₄ on Si(001)", "semiconductor": "Si", "semiconductor_face": "(001)", "contact": "FeB4", "contact_structure": "relaxed from COD 1512396", "contact_space_group": "Pnnm", "spin": "none, so any magnetic order is left out", "terminating_element": null, "segregated_element": null, "method": "Periodic cells of alternating semiconductor and contact, each with two interfaces and its own orientation of the contact, which takes the strain. The learned potential PET-MAD chose each cell's endings and arrangement. Our DFT code then relaxed all but the semiconductor's middle in r²SCAN (PAW, 480 eV). A barrier joins r²SCAN's Fermi level to the bulk's HSE06 band edges through the electrostatic potential in that middle, with spin–orbit coupling in the valence edge. It and the interface energy are means of the cell's two interfaces. The interface energy is against the bulk semiconductor and the strained contact, whose strain energy is the learned potential's, at the chemical potentials given, which are in the middle of any range that is left free, and against the pure element for any added atoms. That with no reservoir has each cell at the potentials that favour it least, of those that the two crystals allow. A relaxation has settled once its forces are under 0.12 eV/Å and the next step promises under 0.03 eV, or once they are under 0.35 eV/Å and two steps have gained under 0.03 eV.", "check_against_measurements": {"summary": "This method failed its comparison with measurements on such contacts. Against published barriers of 12 compound contacts on Si and Ge, half of them sputtered nitrides and most with one reading, it was 0.30 eV off (root mean square). The difference between two contacts was 0.36 eV off, which is worse than the 0.26 eV of predicting none, and had the right sign in only 7 of 18 pairs that differ by 0.2 eV or more. Three of the nitrides, including the worst miss, had an amorphous layer at the interface, which the calculation lacks, but it fails without them too. SiGe and interface energies are unchecked. So these values are this method's, and aren't known to be a real contact's.", "properties": {}}, "notes": ["with one cell, the barrier is that of the arrangement found, and another search could give a different one", "every interface is clean and at 0 K; the search lets the outer 3 to 4 Å of each crystal mix, which for a reactive metal can take up most or all of the contact, as that may be only 11 Å thick", "the search is short and can miss the lowest arrangement, and the barriers have no image lowering or band bending", "the k-mesh is shifted to leave out the zone's centre, so states at a band's very edge aren't sampled; a negative barrier means that the Fermi level lies in the band, and its size is rough", "VASP supplied the band edges' small steps from the k-mesh to the true extrema, and the spin–orbit shift"], "electron_barrier_eV": 0.37, "hole_barrier_eV": 0.75, "hse06_band_gap_eV": 1.12, "interface_energy_J_per_m2": 1.48, "interface_energy_with_no_reservoir_J_per_m2": 1.69, "values_are": "means over the cells", "cells_without_a_result": 0, "barrier_standard_error_eV": 0.14, "barrier_standard_error_is": "from the 0.14 eV by which such a contact's cells usually scatter", "chemical_potentials_against_the_elements_eV": {"Si": 0.0, "Fe": -0.23, "B": -0.06}, "cells": [{"contact_face": "(101)", "contact_strains_percent": [3.6, 0.4], "area_angstrom2": 59.2, "formula": "B80Fe27Si68", "electron_barrier_eV": 0.37, "hole_barrier_eV": 0.75, "interface_energy_J_per_m2": 1.48, "rough_electron_barriers_at_the_semiconductors_upper_and_lower_faces_from_the_field_in_its_middle_eV": [0.46, 0.29], "depth_of_the_deepest_atom_whose_bonding_differs_from_the_bulks_angstrom": 4.1, "k_mesh": [4, 4, 1], "largest_force_eV_per_angstrom": 0.101, "relaxation_settled": true, "thickest_mixed_layer_angstrom": 1.0, "contact_atoms": 107, "contact_atoms_over_3.6_angstrom_from_the_semiconductors": 63, "structure_from_the_learned_potential": {"lattice_angstrom": [[7.693, 0.0, 0.0], [0.0, 7.693, 0.0], [3.584, 3.625, 35.76]], "species": ["B", "B", "B", "B", "B", "B", "B", "B", "Fe", "Fe", "Fe", "Fe", "B", "B", "B", "B", "B", "B", "B", "B", "B", "B", "B", "B", "B", "B", "B", "B", "Fe", "Fe", "Fe", "Fe", "Si", "Si", "Si", "Si", "Fe", "Si", "Si", "Si", "Si", "Si", "Si", "Si", "Si", "Si", "Si", "Si", "Si", "Si", "Si", "Si", "Si", "Si", "Si", "Si", "Si", "Si", "Si", "Si", "Si", "Si", "Si", "Si", "Si", "Si", "Si", "Si", "Si", "Si", "Si", "Si", "Si", "Si", "Si", "Si", "Si", "Si", "Si", "Si", "Si", "Si", "Si", "Si", "Si", "Si", "Si", "Si", "Si", "Si", "Si", "Si", "Si", "Si", "Si", "Si", "Si", "Fe", "Fe", "Si", "Si", "Si", "Si", "Fe", "Fe", "Fe", "Fe", "B", "B", "B", "B", "B", "B", "B", "B", "B", "B", "B", "B", "B", "B", "B", "B", "Fe", "Fe", "Fe", "Fe", "B", "B", "B", "B", "B", "B", "B", "B", "B", "B", "B", "B", "B", "B", "B", "B", "Fe", "Fe", "Fe", "Fe", "B", "B", "B", "B", "B", "B", "B", "B", "B", "B", "B", "B", "B", "B", "B", "B", "Fe", "Fe", "Fe", "Fe", "B", "B", "B", "B", "B", "B", "B", "B"], "cartesian_positions_angstrom": [[6.642, 3.964, -14.061], [2.785, 0.109, -14.056], [4.229, 2.546, -14.058], [0.379, 6.384, -14.038], [2.832, 3.529, -13.894], [6.68, 7.383, -13.886], [7.613, 2.564, -13.876], [3.773, 6.414, -13.872], [4.798, 0.695, -13.422], [4.8, 4.568, -13.417], [0.963, 4.544, -13.412], [0.935, 0.704, -13.406], [2.906, 1.665, -13.097], [6.769, 5.502, -13.072], [5.777, 2.672, -13.07], [1.934, 6.513, -13.034], [5.359, 6.52, -12.91], [1.499, 2.67, -12.905], [6.764, 1.224, -12.852], [2.929, 5.06, -12.847], [3.715, 0.991, -11.557], [5.291, 3.614, -11.552], [1.446, 7.47, -11.525], [1.167, 3.644, -11.484], [4.956, 7.505, -11.484], [7.61, 4.745, -11.455], [3.865, 4.606, -11.372], [7.637, 0.747, -11.295], [5.777, 5.519, -11.246], [5.722, 1.711, -11.254], [1.885, 1.688, -11.247], [1.943, 5.535, -11.198], [3.721, 2.728, -10.382], [0.062, 6.447, -10.284], [7.598, 2.612, -10.266], [3.819, 6.387, -10.222], [5.968, 7.556, -9.725], [5.599, 1.991, -8.945], [5.688, 5.517, -8.915], [1.84, 1.975, -8.922], [1.945, 5.8, -8.84], [1.914, 0.046, -7.52], [1.935, 3.858, -7.519], [5.784, 7.65, -7.495], [5.765, 3.76, -7.424], [3.822, 3.842, -6.108], [3.843, 0.006, -6.149], [0.03, 3.843, -6.126], [0.006, 0.009, -6.128], [3.846, 5.77, -4.76], [3.846, 1.923, -4.76], [0.0, 5.77, -4.76], [0.0, 1.923, -4.76], [5.77, 1.923, -3.4], [5.77, 5.77, -3.4], [1.923, 1.923, -3.4], [1.923, 5.77, -3.4], [5.77, 3.846, -2.04], [5.77, 7.693, -2.04], [1.923, 3.846, -2.04], [1.923, 7.693, -2.04], [0.0, 0.0, -0.68], [0.0, 3.846, -0.68], [3.846, 0.0, -0.68], [3.846, 3.846, -0.68], [0.0, 1.923, 0.68], [0.0, 5.77, 0.68], [3.846, 1.923, 0.68], [3.846, 5.77, 0.68], [1.923, 5.77, 2.04], [1.923, 1.923, 2.04], [5.77, 5.77, 2.04], [5.77, 1.923, 2.04], [1.923, 7.693, 3.4], [1.923, 3.846, 3.4], [5.77, 7.693, 3.4], [5.77, 3.846, 3.4], [3.846, 3.846, 4.76], [3.846, 0.0, 4.76], [0.0, 3.846, 4.76], [0.0, 0.0, 4.76], [3.836, 5.778, 6.128], [3.828, 1.914, 6.124], [7.698, 5.776, 6.114], [7.699, 1.916, 6.132], [5.774, 5.761, 7.476], [5.758, 1.87, 7.48], [1.909, 5.848, 7.492], [1.92, 1.929, 7.516], [2.001, 3.909, 8.786], [5.872, 3.816, 8.799], [5.742, 7.644, 8.867], [1.884, 0.05, 8.992], [3.853, 7.631, 10.254], [-0.035, 3.648, 10.28], [7.575, 7.589, 10.295], [4.183, 3.842, 10.367], [2.086, 3.797, 10.972], [0.929, 1.684, 11.212], [3.179, 1.829, 11.496], [6.855, 5.709, 11.695], [2.885, 5.77, 11.754], [6.534, 1.926, 11.89], [0.061, 3.718, 12.629], [3.88, 7.545, 12.642], [3.963, 3.715, 12.656], [0.047, 7.518, 12.664], [1.907, 0.637, 12.77], [4.767, 1.73, 12.865], [5.811, 4.439, 12.883], [4.695, 5.71, 12.862], [0.93, 5.635, 12.901], [5.792, 0.245, 12.957], [2.029, 4.296, 12.994], [0.615, 1.81, 13.1], [2.875, 0.28, 14.258], [4.364, 2.697, 14.299], [6.776, 4.136, 14.328], [0.49, 6.555, 14.338], [2.911, 3.69, 14.482], [3.908, 6.554, 14.484], [6.743, 7.528, 14.492], [0.054, 2.709, 14.535], [4.897, 4.664, 14.83], [4.843, 0.806, 14.838], [1.032, 0.825, 14.848], [1.032, 4.684, 14.857], [3.003, 1.847, 15.289], [6.848, 5.693, 15.314], [2.05, 6.647, 15.316], [5.906, 2.792, 15.321], [3.048, 5.254, 15.467], [5.441, 6.666, 15.491], [1.621, 2.835, 15.494], [6.862, 1.379, 15.497], [4.058, 1.441, 16.755], [0.214, 5.287, 16.766], [5.494, 3.852, 16.759], [1.647, 7.694, 16.77], [5.034, 7.716, 16.955], [1.196, 3.866, 16.961], [0.228, 0.986, 16.963], [4.078, 4.837, 16.952], [6.049, 5.843, 17.353], [2.201, 1.992, 17.351], [6.05, 1.996, 17.361], [2.207, 5.838, 17.351], [4.168, 3.001, 17.754], [0.321, 6.851, 17.759], [7.053, 3.96, 17.763], [3.208, 0.115, 17.76], [0.348, 2.538, 17.959], [4.194, 6.385, 17.957], [6.587, 0.138, 17.959], [2.747, 3.982, 17.96], [5.214, 2.61, 19.234], [1.37, 6.456, 19.232], [6.659, 5.005, 19.236], [2.815, 1.16, 19.235], [6.197, 1.187, 19.43], [2.353, 5.032, 19.427], [1.395, 2.147, 19.432], [5.239, 5.994, 19.434], [7.209, 7.002, 19.83], [3.364, 3.155, 19.837], [7.208, 3.152, 19.837], [3.361, 6.998, 19.832], [5.329, 4.16, 20.236], [1.485, 0.318, 20.232], [0.521, 5.125, 20.229], [4.367, 1.28, 20.236], [1.507, 3.707, 20.428], [5.35, 7.557, 20.43], [0.064, 1.293, 20.432], [3.909, 5.14, 20.432]]}, "structure_relaxed_in_r2scan": {"lattice_angstrom": [[7.693, 0.0, 0.0], [0.0, 7.693, 0.0], [3.503, 3.77, 35.911]], "species": ["B", "B", "B", "B", "B", "B", "B", "B", "Fe", "Fe", "Fe", "Fe", "B", "B", "B", "B", "B", "B", "B", "B", "B", "B", "B", "B", "B", "B", "B", "B", "Fe", "Fe", "Fe", "Fe", "Si", "Si", "Si", "Si", "Fe", "Si", "Si", "Si", "Si", "Si", "Si", "Si", "Si", "Si", "Si", "Si", "Si", "Si", "Si", "Si", "Si", "Si", "Si", "Si", "Si", "Si", "Si", "Si", "Si", "Si", "Si", "Si", "Si", "Si", "Si", "Si", "Si", "Si", "Si", "Si", "Si", "Si", "Si", "Si", "Si", "Si", "Si", "Si", "Si", "Si", "Si", "Si", "Si", "Si", "Si", "Si", "Si", "Si", "Si", "Si", "Si", "Si", "Si", "Si", "Si", "Fe", "Fe", "Si", "Si", "Si", "Si", "Fe", "Fe", "Fe", "Fe", "B", "B", "B", "B", "B", "B", "B", "B", "B", "B", "B", "B", "B", "B", "B", "B", "Fe", "Fe", "Fe", "Fe", "B", "B", "B", "B", "B", "B", "B", "B", "B", "B", "B", "B", "B", "B", "B", "B", "Fe", "Fe", "Fe", "Fe", "B", "B", "B", "B", "B", "B", "B", "B", "B", "B", "B", "B", "B", "B", "B", "B", "Fe", "Fe", "Fe", "Fe", "B", "B", "B", "B", "B", "B", "B", "B"], "cartesian_positions_angstrom": [[6.665, 3.949, -14.106], [2.818, 0.107, -14.122], [4.235, 2.556, -14.11], [0.384, 6.399, -14.094], [2.878, 3.592, -13.974], [6.72, 7.429, -13.978], [7.69, 2.597, -13.959], [3.846, 6.448, -13.95], [4.846, 0.724, -13.505], [4.837, 4.59, -13.457], [0.993, 4.584, -13.471], [0.997, 0.756, -13.516], [2.94, 1.66, -13.122], [6.796, 5.487, -13.072], [5.78, 2.676, -13.092], [1.943, 6.546, -13.072], [5.4, 6.549, -12.939], [1.551, 2.71, -12.943], [6.809, 1.229, -12.909], [2.957, 5.094, -12.885], [3.759, 0.95, -11.554], [5.3, 3.616, -11.569], [1.438, 7.512, -11.576], [1.239, 3.688, -11.483], [5.019, 7.536, -11.49], [7.646, 4.754, -11.441], [3.89, 4.622, -11.406], [7.735, 0.802, -11.408], [5.79, 5.538, -11.272], [5.815, 1.706, -11.288], [1.953, 1.729, -11.306], [1.957, 5.57, -11.263], [3.779, 2.723, -10.421], [0.049, 6.578, -10.387], [7.645, 2.622, -10.324], [3.802, 6.489, -10.311], [5.891, 7.499, -9.592], [5.56, 1.985, -8.999], [5.57, 5.45, -8.965], [1.797, 2.0, -8.951], [1.965, 5.804, -8.9], [1.913, 0.063, -7.564], [1.946, 3.878, -7.545], [5.778, 7.647, -7.443], [5.769, 3.725, -7.43], [3.823, 3.84, -6.12], [3.823, 0.006, -6.147], [0.042, 3.848, -6.138], [0.03, 0.007, -6.131], [3.846, 5.77, -4.76], [3.846, 1.923, -4.76], [0.0, 5.77, -4.76], [0.0, 1.923, -4.76], [5.77, 1.923, -3.4], [5.77, 5.77, -3.4], [1.923, 1.923, -3.4], [1.923, 5.77, -3.4], [5.77, 3.846, -2.04], [5.77, 7.693, -2.04], [1.923, 3.846, -2.04], [1.923, 7.693, -2.04], [0.0, 0.0, -0.68], [0.0, 3.846, -0.68], [3.846, 0.0, -0.68], [3.846, 3.846, -0.68], [0.0, 1.923, 0.68], [0.0, 5.77, 0.68], [3.846, 1.923, 0.68], [3.846, 5.77, 0.68], [1.923, 5.77, 2.04], [1.923, 1.923, 2.04], [5.77, 5.77, 2.04], [5.77, 1.923, 2.04], [1.923, 7.693, 3.4], [1.923, 3.846, 3.4], [5.77, 7.693, 3.4], [5.77, 3.846, 3.4], [3.846, 3.846, 4.76], [3.846, 0.0, 4.76], [0.0, 3.846, 4.76], [0.0, 0.0, 4.76], [3.861, 5.774, 6.125], [3.823, 1.918, 6.143], [7.683, 5.777, 6.12], [7.679, 1.92, 6.134], [5.775, 5.818, 7.515], [5.75, 1.896, 7.505], [1.923, 5.835, 7.462], [1.897, 1.887, 7.533], [1.96, 3.903, 8.763], [5.844, 3.858, 8.812], [5.754, 7.707, 8.937], [1.875, -0.026, 8.972], [3.836, 7.742, 10.285], [-0.111, 3.792, 10.379], [7.62, 7.652, 10.352], [4.136, 3.904, 10.391], [2.045, 3.889, 10.909], [0.858, 1.806, 11.322], [3.079, 1.908, 11.493], [6.802, 5.789, 11.751], [2.724, 5.848, 11.841], [6.451, 2.014, 11.891], [-0.045, 3.816, 12.732], [3.796, 7.635, 12.706], [3.86, 3.826, 12.698], [-0.056, 7.617, 12.766], [1.819, 0.691, 12.755], [4.67, 1.824, 12.892], [5.709, 4.557, 12.922], [4.597, 5.818, 12.884], [0.873, 5.737, 12.978], [5.699, 0.378, 12.978], [1.914, 4.4, 13.022], [0.485, 1.898, 13.154], [2.755, 0.386, 14.298], [4.246, 2.804, 14.334], [6.655, 4.227, 14.394], [0.388, 6.66, 14.412], [2.81, 3.825, 14.516], [3.829, 6.672, 14.526], [6.643, 7.651, 14.548], [-0.013, 2.822, 14.594], [4.775, 4.763, 14.9], [4.754, 0.925, 14.868], [0.91, 0.929, 14.942], [0.905, 4.778, 14.964], [2.887, 1.936, 15.378], [6.729, 5.771, 15.414], [1.93, 6.756, 15.427], [5.765, 2.881, 15.407], [2.956, 5.393, 15.538], [5.36, 6.791, 15.576], [1.539, 2.957, 15.571], [6.765, 1.505, 15.576], [3.939, 1.554, 16.82], [0.141, 5.407, 16.854], [5.387, 3.97, 16.835], [1.58, 7.825, 16.869], [4.922, 7.867, 17.049], [1.143, 4.014, 17.026], [0.17, 1.103, 17.038], [4.008, 4.984, 17.019], [5.984, 5.925, 17.435], [2.098, 2.178, 17.446], [5.957, 2.134, 17.444], [2.148, 5.955, 17.437], [4.069, 3.102, 17.836], [0.218, 7.011, 17.856], [6.947, 4.083, 17.858], [3.172, 0.208, 17.829], [0.257, 2.675, 18.032], [4.145, 6.504, 18.049], [6.486, 0.272, 18.022], [2.675, 4.128, 18.049], [5.142, 2.746, 19.317], [1.289, 6.617, 19.303], [6.607, 5.141, 19.33], [2.751, 1.297, 19.294], [6.15, 1.34, 19.494], [2.279, 5.21, 19.51], [1.343, 2.306, 19.507], [5.192, 6.124, 19.49], [7.136, 7.16, 19.921], [3.304, 3.276, 19.91], [7.138, 3.288, 19.908], [3.282, 7.16, 19.93], [5.251, 4.296, 20.326], [1.409, 0.445, 20.333], [0.458, 5.257, 20.325], [4.273, 1.412, 20.344], [1.452, 3.869, 20.505], [5.285, 7.716, 20.51], [0.025, 1.45, 20.518], [3.856, 5.297, 20.506]]}}], "notes_on_the_results": {"notes": ["the search could add or remove atoms at the chemical potentials given, as if from a reservoir, and the interface energy includes what that gained; had the two crystals been their only source, with pure elements left over, the same cells would give 1.69 J/m², or less if those elements reacted in turn"]}, "run_times": ["structure search with the learned potential PET-MAD, 4 runs (175 to 279 atoms): 738 to 2,174 s each on 16 vCPUs (AMD EPYC, Intel Xeon).", "r²SCAN relaxation in our DFT code (175 atoms): 357 s on 16 vCPUs (AMD EPYC).", "r²SCAN single point in our DFT code (175 atoms): 769 s on 16 vCPUs (AMD EPYC)."]}